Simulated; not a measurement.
{"material": "Co(0001) on C(111) (diamond structure)", "family": "metal films on covalent crystals", "design": {"metal": "Co(0001)", "substrate": "diamond(111)"}, "interface": "Co(0001) on C(111) (diamond structure)", "metal_structure": "hcp", "model": "A clean film on a clean face, at 0 K. It is strained to a common cell with at least six of its atoms to a layer, and never to a smaller one or a multiple of that, even where the two lattices match, so it usually meets the face at many different sites. The work of adhesion is the work to part them, or twice the metal's surface energy if that is less. The contact angle follows from it by the Young–Dupré equation.", "method": "r²SCAN+rVV10 with PAW at 450 eV, in the DFT code. The learned potential PET-MAD searched for the face's reconstruction and the film's placing, and DFT relaxed the lowest that it found, with the ceramic's lower half held and the film's outer layers rigid. There is no dipole correction. The ceramic's surface energy is for a slab 32 Å thick, with four times the layers of the one under the film and all its atoms free, by r²SCAN+rVV10, with its own PAW datasets and a smooth cutoff centred on 450 eV, with a dipole correction and 0.05 eV of smearing. A slab half as thick gives the same within 1%. Each material's crystal, the ceramic's surface energy, the metal's and an insulator's band edges were calculated once beforehand, and aren't among this design's timed runs. The crystals and edges are from the DFT code, and a surface energy whose method isn't given above is from the DFT code.", "check_against_measurements": {"summary": "This method failed its check. The work of adhesion was compared with published wetting, mostly read at second hand. Nearly all is of liquid drops, whose works were divided by 0.78, the median ratio of the liquids' measured tensions to the calculated surface energies. On 27 pairs, changes were 0.65 J/m² off, where 0.45 was allowed and predicting none gives 0.61, and the values were 0.7 J/m² too high on average, perhaps because the measured faces were oxidised. Changes of metal on one crystal were 0.44 off, against 0.70, and changes of crystal 0.92, against 0.36. The angle was not scored, and the height and the barrier are unchecked. Only six of the listed crystals were compared, and no film of Sb, Bi or a compound.", "properties": {}}, "warnings": ["The pair was screened for reactions by a potential with no spin, which can miss this metal's."], "caution": "Some of these results are doubtful; see the notes after them.", "work_of_adhesion_J_per_m2": 2.03, "work_to_part_J_per_m2": 2.03, "work_to_part_before_sides_relax_J_per_m2": 2.71, "work_to_part_by_PET_MAD_J_per_m2": 2.32, "given_back_as_sides_relax_J_per_m2": {"film": 0.11, "ceramic": 0.57}, "contact_angle_degrees": 102, "metal_surface_energy_J_per_m2": 2.55, "ceramic_surface_energy_mean_of_both_faces_J_per_m2": 4.15, "first_layer_above_highest_ceramic_atom_angstrom": 1.95, "first_layer_to_nearest_ceramic_atom": {"Co–C": {"least_angstrom": 1.98, "mean_angstrom": 2.28, "film_atoms": 13, "film_atoms_near_the_least": 7, "near_means_within_angstrom": 0.35}}, "in_the_top_angstrom_of_a_cell_of_the_bare_face": "4 C", "area_angstrom2": 65.8, "film_principal_strains": [-0.0192, -0.0192], "angle_as_laid_between_film_shortest_in_plane_bond_and_face_shortest_repeat_degrees": 16.1, "k_mesh": [4, 4, 1], "electron_barrier_with_HSE06_edges_eV": 3.9, "ceramic_HSE06_gap_on_its_mesh_eV": 5.34, "barrier_range_over_the_middle_atoms_eV": 0.26, "barrier_definition": "The bulk's HSE06 conduction edge, lined up on the electrostatic potential at the slab's middle atoms, less the slab's r²SCAN+rVV10 Fermi level. The range is the span of those atoms' line-ups. That span is between single sites of a thin, relaxed slab, and isn't the mean's error. In 173 test designs the innermost atoms alone moved the mean by at most about 0.25 eV.", "bulk_HSE06_and_r2SCAN_edges_seconds_on_16_CPUs": 7, "structure_relaxed_by_PET_MAD": {"cell_angstrom": [[7.548, 4.358, 0.0], [-0.0, 8.715, 0.0], [0.0, 0.0, 26.023]], "elements": ["C", "C", "C", "C", "C", "C", "C", "C", "C", "C", "C", "C", "C", "C", "C", "C", "C", "C", "C", "C", "C", "C", "C", "C", "C", "C", "C", "C", "C", "C", "C", "C", "C", "C", "C", "C", "C", "C", "C", "C", "C", "C", "C", "C", "C", "C", "C", "C", "C", "C", "C", "C", "C", "C", "C", "C", "C", "C", "C", "C", "C", "C", "C", "C", "C", "C", "C", "C", "C", "C", "C", "C", "C", "C", "C", "C", "C", "C", "C", "C", "C", "C", "C", "C", "C", "C", "C", "C", "C", "C", "C", "C", "C", "C", "C", "C", "Co", "Co", "Co", "Co", "Co", "Co", "Co", "Co", "Co", "Co", "Co", "Co", "Co", "Co", "Co", "Co", "Co", "Co", "Co", "Co", "Co", "Co", "Co", "Co", "Co", "Co", "Co", "Co", "Co", "Co", "Co", "Co", "Co", "Co", "Co", "Co", "Co", "Co", "Co", "Co", "Co", "Co", "Co", "Co", "Co", "Co", "Co", "Co", "Co", "Co", "Co", "Co"], "positions_angstrom": [[3.088, 9.838, 5.502], [4.346, 3.302, 5.502], [5.604, 5.48, 5.502], [6.862, 7.659, 5.502], [0.572, 5.48, 5.502], [1.83, 7.659, 5.502], [5.7, 9.783, 6.195], [6.958, 11.962, 6.195], [0.668, 1.068, 6.195], [1.926, 3.247, 6.195], [3.184, 5.425, 6.195], [4.442, 7.604, 6.195], [1.863, 9.094, 5.5], [3.121, 2.557, 5.5], [4.379, 4.736, 5.5], [5.637, 6.915, 5.5], [6.895, 9.094, 5.5], [0.605, 6.915, 5.5], [4.274, 9.154, 6.2], [5.532, 11.333, 6.2], [6.79, 4.796, 6.2], [0.5, 2.618, 6.2], [1.758, 4.796, 6.2], [3.016, 6.975, 6.2], [1.195, 0.762, 7.734], [2.453, 2.941, 7.734], [3.711, 5.12, 7.734], [4.969, 7.299, 7.734], [6.227, 9.478, 7.734], [7.485, 11.657, 7.734], [3.811, 9.421, 7.754], [5.069, 11.6, 7.754], [6.327, 5.063, 7.754], [0.037, 2.884, 7.754], [1.295, 5.063, 7.754], [2.553, 7.242, 7.754], [0.0, 0.0, 8.259], [1.258, 2.179, 8.259], [2.516, 4.358, 8.259], [3.774, 6.537, 8.259], [5.032, 8.715, 8.259], [6.29, 10.894, 8.259], [2.516, 8.715, 8.259], [3.774, 2.179, 8.259], [5.032, 4.358, 8.259], [6.29, 6.537, 8.259], [-0.0, 4.358, 8.259], [1.258, 6.537, 8.259], [-0.003, 0.002, 9.91], [1.253, 2.182, 9.912], [2.512, 4.36, 9.916], [3.771, 6.538, 9.91], [5.028, 8.718, 9.909], [6.287, 10.896, 9.91], [2.508, 8.721, 9.74], [3.765, 2.184, 9.742], [5.026, 4.361, 9.743], [6.282, 6.543, 9.74], [-0.009, 4.362, 9.742], [1.251, 6.54, 9.741], [2.562, 10.141, 10.32], [3.825, 3.603, 10.319], [5.083, 5.781, 10.315], [6.335, 7.963, 10.321], [0.05, 5.78, 10.313], [1.307, 7.961, 10.316], [4.982, 10.197, 10.338], [6.246, 3.657, 10.347], [7.498, 5.84, 10.339], [1.207, 3.66, 10.344], [2.471, 5.838, 10.347], [3.726, 8.018, 10.339], [1.953, 1.782, 12.757], [3.189, 3.958, 12.705], [4.457, 6.124, 12.722], [5.699, 8.31, 12.754], [6.973, 10.506, 12.701], [0.718, 8.328, 12.758], [4.512, 10.463, 11.832], [5.767, 3.936, 11.847], [7.029, 6.112, 11.829], [0.728, 3.939, 11.846], [1.978, 6.126, 11.847], [3.253, 8.283, 11.825], [0.601, 1.122, 12.723], [1.874, 3.289, 12.7], [3.105, 5.465, 12.751], [4.339, 7.634, 12.751], [5.628, 9.813, 12.697], [6.901, 12.009, 12.758], [3.074, 9.84, 11.84], [4.326, 3.312, 11.838], [5.575, 5.495, 11.822], [6.834, 7.67, 11.843], [0.54, 5.503, 11.826], [1.8, 7.683, 11.822], [6.558, 13.284, 14.634], [8.322, 14.925, 14.531], [7.781, 17.347, 14.72], [7.168, 19.678, 14.55], [10.075, 16.67, 14.526], [9.543, 19.02, 14.595], [8.886, 21.326, 14.629], [11.817, 18.418, 14.511], [11.258, 20.75, 14.618], [10.6, 23.053, 14.596], [13.586, 20.072, 14.64], [12.994, 22.389, 14.543], [12.372, 15.991, 14.722], [7.558, 21.045, 16.582], [9.309, 13.993, 16.565], [8.722, 16.338, 16.566], [8.145, 18.706, 16.554], [11.027, 15.67, 16.565], [10.448, 18.021, 16.551], [9.882, 20.357, 16.567], [12.775, 17.368, 16.55], [12.197, 19.696, 16.561], [11.622, 22.055, 16.551], [6.983, 14.672, 16.532], [6.402, 17.011, 16.581], [13.365, 23.719, 16.57], [6.59, 13.329, 18.519], [8.332, 15.005, 18.519], [7.751, 17.352, 18.519], [7.17, 19.698, 18.519], [10.074, 16.681, 18.519], [9.493, 19.028, 18.519], [8.912, 21.374, 18.519], [11.815, 18.357, 18.519], [11.235, 20.704, 18.519], [10.654, 23.05, 18.519], [13.557, 20.033, 18.519], [12.976, 22.38, 18.519], [12.396, 16.011, 18.519], [7.558, 21.039, 20.523], [9.299, 14.0, 20.523], [8.719, 16.346, 20.523], [8.138, 18.692, 20.523], [11.041, 15.676, 20.523], [10.46, 18.022, 20.523], [9.88, 20.368, 20.523], [12.783, 17.352, 20.523], [12.202, 19.698, 20.523], [11.622, 22.044, 20.523], [6.977, 14.67, 20.523], [6.396, 17.016, 20.523], [13.364, 23.721, 20.523]]}, "structure_relaxed_by_DFT": {"cell_angstrom": [[7.548, 4.358, 0.0], [-0.0, 8.715, 0.0], [0.0, 0.0, 26.023]], "elements": ["C", "C", "C", "C", "C", "C", "C", "C", "C", "C", "C", "C", "C", "C", "C", "C", "C", "C", "C", "C", "C", "C", "C", "C", "C", "C", "C", "C", "C", "C", "C", "C", "C", "C", "C", "C", "C", "C", "C", "C", "C", "C", "C", "C", "C", "C", "C", "C", "C", "C", "C", "C", "C", "C", "C", "C", "C", "C", "C", "C", "C", "C", "C", "C", "C", "C", "C", "C", "C", "C", "C", "C", "C", "C", "C", "C", "C", "C", "C", "C", "C", "C", "C", "C", "C", "C", "C", "C", "C", "C", "C", "C", "C", "C", "C", "C", "Co", "Co", "Co", "Co", "Co", "Co", "Co", "Co", "Co", "Co", "Co", "Co", "Co", "Co", "Co", "Co", "Co", "Co", "Co", "Co", "Co", "Co", "Co", "Co", "Co", "Co", "Co", "Co", "Co", "Co", "Co", "Co", "Co", "Co", "Co", "Co", "Co", "Co", "Co", "Co", "Co", "Co", "Co", "Co", "Co", "Co", "Co", "Co", "Co", "Co", "Co", "Co"], "positions_angstrom": [[3.088, 9.838, 5.502], [4.346, 3.302, 5.502], [5.604, 5.48, 5.502], [6.862, 7.659, 5.502], [0.572, 5.48, 5.502], [1.83, 7.659, 5.502], [5.7, 9.783, 6.195], [6.958, 11.962, 6.195], [0.668, 1.068, 6.195], [1.926, 3.247, 6.195], [3.184, 5.425, 6.195], [4.442, 7.604, 6.195], [1.863, 9.094, 5.5], [3.121, 2.557, 5.5], [4.379, 4.736, 5.5], [5.637, 6.915, 5.5], [6.895, 9.094, 5.5], [0.605, 6.915, 5.5], [4.274, 9.154, 6.2], [5.532, 11.333, 6.2], [6.79, 4.796, 6.2], [0.5, 2.618, 6.2], [1.758, 4.796, 6.2], [3.016, 6.975, 6.2], [1.195, 0.762, 7.734], [2.453, 2.941, 7.734], [3.711, 5.12, 7.734], [4.969, 7.299, 7.734], [6.227, 9.478, 7.734], [7.485, 11.657, 7.734], [3.811, 9.421, 7.754], [5.069, 11.6, 7.754], [6.327, 5.063, 7.754], [0.037, 2.884, 7.754], [1.295, 5.063, 7.754], [2.553, 7.242, 7.754], [0.0, 0.0, 8.259], [1.258, 2.179, 8.259], [2.516, 4.358, 8.259], [3.774, 6.537, 8.259], [5.032, 8.715, 8.259], [6.29, 10.894, 8.259], [2.516, 8.715, 8.259], [3.774, 2.179, 8.259], [5.032, 4.358, 8.259], [6.29, 6.537, 8.259], [0.0, 4.358, 8.259], [1.258, 6.537, 8.259], [-0.002, -0.001, 9.906], [1.254, 2.179, 9.907], [2.514, 4.357, 9.91], [3.773, 6.536, 9.907], [5.029, 8.715, 9.904], [6.289, 10.894, 9.906], [2.508, 8.719, 9.738], [3.765, 2.182, 9.739], [5.026, 4.36, 9.739], [6.28, 6.541, 9.736], [-0.01, 4.36, 9.737], [1.252, 6.539, 9.739], [2.565, 10.138, 10.32], [3.828, 3.6, 10.317], [5.084, 5.778, 10.314], [6.336, 7.959, 10.318], [0.053, 5.777, 10.312], [1.31, 7.958, 10.315], [4.981, 10.194, 10.338], [6.244, 3.656, 10.346], [7.496, 5.838, 10.338], [1.206, 3.658, 10.341], [2.471, 5.835, 10.348], [3.725, 8.016, 10.34], [1.913, 1.79, 12.696], [3.185, 3.946, 12.675], [4.46, 6.126, 12.698], [5.697, 8.331, 12.712], [6.978, 10.5, 12.662], [0.707, 8.316, 12.718], [4.514, 10.462, 11.835], [5.773, 3.928, 11.848], [7.025, 6.107, 11.828], [0.731, 3.932, 11.837], [1.991, 6.113, 11.851], [3.256, 8.282, 11.832], [0.601, 1.107, 12.689], [1.867, 3.281, 12.677], [3.145, 5.439, 12.716], [4.359, 7.634, 12.724], [5.643, 9.808, 12.669], [6.926, 11.974, 12.699], [3.075, 9.838, 11.844], [4.33, 3.302, 11.835], [5.583, 5.488, 11.825], [6.838, 7.667, 11.838], [0.554, 5.488, 11.825], [1.812, 7.672, 11.824], [6.587, 13.392, 14.76], [8.413, 15.006, 14.527], [7.81, 17.41, 14.806], [7.141, 19.765, 14.559], [10.108, 16.735, 14.584], [9.53, 19.114, 14.716], [8.909, 21.374, 14.671], [11.812, 18.468, 14.59], [11.276, 20.8, 14.665], [10.668, 23.091, 14.741], [13.603, 20.09, 14.736], [13.008, 22.408, 14.583], [12.391, 16.076, 14.795], [7.579, 21.063, 16.658], [9.311, 14.029, 16.642], [8.752, 16.377, 16.656], [8.159, 18.756, 16.666], [11.047, 15.725, 16.67], [10.479, 18.048, 16.636], [9.913, 20.419, 16.671], [12.799, 17.414, 16.672], [12.216, 19.729, 16.632], [11.66, 22.09, 16.654], [7.031, 14.728, 16.641], [6.412, 17.067, 16.685], [13.396, 23.748, 16.629], [6.607, 13.371, 18.732], [8.349, 15.047, 18.732], [7.768, 17.394, 18.732], [7.188, 19.74, 18.732], [10.091, 16.723, 18.732], [9.51, 19.07, 18.732], [8.93, 21.416, 18.732], [11.833, 18.399, 18.732], [11.252, 20.746, 18.732], [10.671, 23.092, 18.732], [13.574, 20.075, 18.732], [12.994, 22.422, 18.732], [12.413, 16.053, 18.732], [7.575, 21.081, 20.735], [9.317, 14.042, 20.735], [8.736, 16.388, 20.735], [8.155, 18.734, 20.735], [11.058, 15.718, 20.735], [10.478, 18.064, 20.735], [9.897, 20.411, 20.735], [12.8, 17.394, 20.735], [12.22, 19.74, 20.735], [11.639, 22.087, 20.735], [6.994, 14.712, 20.735], [6.414, 17.058, 20.735], [13.381, 23.763, 20.735]]}, "notes_on_the_results": {"warnings": ["The film lies on a thinner slab than the surface energy is for, and wasn't tried on a thicker one."]}, "run_times": ["search of a film's placings with PET-MAD (148 atoms): 78 s on 16 vCPUs (AMD EPYC).", "r²SCAN+rVV10 relaxation of a slab (148 atoms): 1,007 s on 60 vCPUs (AMD EPYC).", "r²SCAN+rVV10 relaxation of a slab, 4 runs (52 to 96 atoms): 88 to 782 s each on 16 vCPUs (AMD EPYC, Intel Xeon).", "r²SCAN+rVV10 levels of a slab (148 atoms): 341 s on 60 vCPUs (Intel Xeon)."]}